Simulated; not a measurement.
{"formula": "C2H10Cl4CuN2", "space_group": "P2_1/c", "property": "orbital make-up of the electronic states", "method": {"name": "r²SCAN+rVV10, with Löwdin's projections of the states", "program": "our DFT code", "known_error": "In our tests on 61 crystals, our DFT code and VASP agreed within 0.05 eV on a centre and 1 point on a share nine times in ten, but another choice of orbitals often changes a share by 10 to 60% of itself, and typically moves a centre by 0.1 eV, or by 0.3 for an early metal's d and 0.7 for a metal's p."}, "notes": ["Our DFT code projects the states on free atoms' orbitals, made orthogonal by Löwdin's method, and our own script averages over energy, so counts and shares are approximate.", "A shell's centre is the mean energy of the middle 80% of its filled states, over all its element's atoms, and its marks are the means around their 10% and 90% points. Its count includes its share of the bonds, so a formally empty shell has one too.", "Energies are from the valence-band top, and states are counted down to −12 eV. A shell may have gaps between its marks, so its centre is a mean and needn't be a level. Weight in a distant band can pull a mark far out, and the centre too.", "The shares of the highest filled and the lowest empty state are means over any states that are degenerate with them. Those within 0.3 eV can differ, since a flatter band nearby can outweigh that state.", "The rest of the states lies in shells that aren't named, such as most elements' outer s, or in no orbital, as between the atoms. Most metals' empty p shells aren't projected on, so their neighbours' counts and shares take in part of that weight.", "The remaining notes are on the crystal's structure and ground state.", "r²SCAN binds monovalent Cu in halides too weakly against divalent Cu and the metal, by 0.3 to 0.5 eV for each Cu atom in our tests against measurement. So it makes the real CuCl, CuBr and CuI unstable, and halides with less Cu too stable.", "Without a U, the gap in r²SCAN+rVV10 of a compound with moments on an open d shell can be several times too narrow.", "r²SCAN+rVV10 can choose the wrong magnetic order, or give one to a crystal that really has none."], "caution": "Some of these results are doubtful; see the notes after them.", "values": {"filled_shells": {"N 2p": {"electrons_per_atom": 3.9, "centre_eV": -8.24, "lower_mark_eV": -9.9, "upper_mark_eV": -5.3}, "H 1s": {"electrons_per_atom": 0.5, "centre_eV": -7.02, "lower_mark_eV": -10.4, "upper_mark_eV": -4.0}, "Cu 3d": {"electrons_per_atom": 9.4, "centre_eV": -2.23, "lower_mark_eV": -3.9, "upper_mark_eV": -0.9}, "C 2p": {"electrons_per_atom": 2.9, "centre_eV": -6.12, "lower_mark_eV": -9.6, "upper_mark_eV": -3.9}, "Cl 3p": {"electrons_per_atom": 5.6, "centre_eV": -2.23, "lower_mark_eV": -4.1, "upper_mark_eV": -1.0}}, "shares_within_0.3_eV_of_the_valence_band_top_percent": {"Cl 3p": 67, "Cu 3d": 30, "the rest": 2}, "shares_within_0.3_eV_of_the_conduction_band_bottom_percent": {"Cu 3d": 52, "Cl 3p": 45, "the rest": 3}, "shares_of_the_highest_filled_state_percent": {"Cl 3p": 65, "Cu 3d": 33, "the rest": 1}, "shares_of_the_lowest_empty_state_percent": {"Cu 3d": 53, "Cl 3p": 44, "the rest": 3}}, "structure": {"cell": {"a": 8.064, "b": 7.324, "c": 7.003, "beta": 88.11}, "sites": [["N", "4e", 0.2677, 0.023, 0.5004], ["H", "4e", 0.1779, 0.5467, 0.9269], ["H", "4e", 0.2398, 0.0127, 0.6446], ["H", "4e", 0.2611, 0.1602, 0.4658], ["H", "4e", 0.4324, 0.6973, 0.9994], ["H", "4e", 0.4501, 0.5522, 0.7968], ["Cu", "2a", 0, 0, 0], ["C", "4e", 0.4335, 0.5553, 0.952], ["Cl", "4e", 0.0345, 0.7132, 0.7358], ["Cl", "4e", 0.2836, 0.0395, 0.9725]], "relaxed_in": "r²SCAN+rVV10", "starting_structure": "a calculated one from the Materials Project"}, "ground_state": {"method": "r²SCAN+rVV10", "program": "our DFT code", "energy_above_hull_meV_per_atom": 54, "magnetic_order": "antiferromagnetic"}, "notes_on_the_results": {"notes": ["What a shell has below the lowest energy that is counted, as in the 2s bands of N, O and F, is left out, so its count can be short. That limit may run through a band here, so the marks and centres of H 1s may depend on it."]}, "run_times": {"this_property": ["Our DFT code, r²SCAN+rVV10 single point with density of states (76 atoms, 60 k-points, 256-point k-mesh for the density of states, spin-polarised): 7.9 min on 16 vCPUs (AMD EPYC)."]}}